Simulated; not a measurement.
{"film": "amorphous InGaZnO₄", "defect": "one added F", "series": "Added F atoms in amorphous InGaZnO₄, from site to site", "method": "Plane-wave PAW DFT in our DFT code, at the one k-point (¼, ¼, ¼) and at the film's own fixed lattice. r²SCAN found the structures, with the middle of a smooth cutoff at 330 eV in the searches and then at 540 eV. HSE06, DD-PBE0 and HISS are single points at those structures, at 510 eV. DD-PBE0 has 1/ε∞ = 0.276 of exact exchange, by the film's calculated ε∞, and HISS is a double range-separated hybrid. An even number of electrons was relaxed without spin, and then tested for a lower magnetic state in r²SCAN, but not in the hybrids. \"HSE06, relaxed\" is no single point, but has each structure converged again in HSE06. At each charge DFT relaxed starting structures about the site. Where a first round of those gave a form of the wanted sort, with an even number of electrons, a learned potential proposed more. The lowest form of that sort was taken, which needn't be the lowest in the cell. Where hops were searched, it then settled, step by step, into any lower minimum that it reaches with its charge kept, either over less than 0.2 eV or, if that minimum is no hop away, by a way no higher than its lowest hop. The film wasn't annealed about it. Only the ion F⁻ was searched, between the film's atoms or in the place of an O that it pushes out. The first starts lay within about 3.5 Å of the chosen O, and were followed wherever they relaxed to. A formation energy has the Fermi level at the same method's conduction edge, counts F from ½F₂ at rest, and has Kumagai and Oba's correction for a charge's images. The edges are from a 2×2×2 mesh through Γ. Electrons that spread over more than a quarter of the atoms are the band's, and give no value. Atoms' charges and spins, lengths and harmonic wavenumbers are r²SCAN's, the last with all but the defect's own atoms held. A free energy adds the ideal gases, those atoms' modes and an O₂'s spin states, less the chosen O's three modes for each O of the film that those atoms include or replace, and no other change in the film's vibrations or edges. To see whether the glass itself had relaxed, each of r²SCAN's forms was undone and relaxed, which can miss a gain. A form one hop away wasn't, and may include one. It's the end of a hop that was recorded, and others may end lower. In, Ga and Zn count as bonded to O, F or N within 2.65, 2.35 and 2.5 Å, and to Cl within 0.35 more. Two anions are bonded within 2.1 Å, or 2.3 with Cl. A metal's count of O leaves out an added O₂. Its bond to O is broken or made if it passes that length by 0.15 Å on both sides. Coordinates are in Å from the middle of the defect's anions, or from the O that has most of a lone hole, as are a form's distances to the chosen site and to other forms. The film's change leaves out any atom that is added or taken out, with its bonds.", "film's_making": "The film is modelled by 8 cubic, periodic and stoichiometric cells of 168 atoms, with no surface and no hydrogen of their own. A learned potential cooled each from a melt, at 10 K/ps from 1,900 to 700 K, at no pressure. r²SCAN relaxed the cells to zero pressure, though a cube keeps a shear stress of about 1 GPa, and aged them: it put a vacancy (neutral, and +2) or a proton at each O, or a hydride beside each metal atom, relaxed, undid that and relaxed again, and kept any form that was over 0.04 eV lower with no O–O or metal–metal bond. A wider search can still find lower ones. A sputtered or ALD film isn't made so, and its structure may differ.", "known_errors": "At 30 sites of ten such defects in three compositions, r²SCAN's search was repeated with up to twice the starts and other random shakes. Of their 55 forms, 51 kept their energy within 0.05 eV. The other four differed by 0.3 to 0.5 eV (20 to 35% of r²SCAN's mean gap), two each way, so a search can miss a lower form. In cells four times as large, relaxed again in r²SCAN at the lower cutoff and with no new search, 55 formation energies moved by 0.13 eV, and 39 levels by 0.12 (root mean squares; both about 9% of that gap). Those of charged added O, of two holes and of two trapped electrons moved by up to 0.5. At the same structures, 16 r²SCAN levels differed in VASP by 0.04 eV, and 47 formation energies by 0.08 (root mean squares; 3 and 6% of that gap).", "lab_check": "No energy or level of this defect in an amorphous film was compared with a measurement, so those and their trends with composition are unchecked. In crystals, the enthalpies of making ZnF₂ and GaF₃ from their metals' oxides and F₂, with O₂ given off, were compared with measured ones, at 298 K and with r²SCAN's harmonic modes. HSE06's were 2.5% off (0.05 eV for each F; a root mean square), within our bar of 0.2 eV, r²SCAN's and DD-PBE0's 3%, and HISS's 6%. HSE06's gap of amorphous InGaZnO₄ is 21% under measured ones, and DD-PBE0's and HISS's are 8 to 9% over.", "cell": {"atoms": "In24 Ga24 Zn24 O96", "side_Å": 12.92, "film's_density_g/cm³": 5.84}, "site": "cell 3, site 72, an O that was chosen at random, apart from its cell's others, though its defect then led to a lower form of the cell", "cell's_gap_eV": {"r²SCAN": 1.22, "HSE06": 2.34, "DD-PBE0": 3.29, "HISS": 3.24, "HSE06, relaxed": 2.42}, "calculated_static_permittivity_in_the_correction": 13.1, "charges": [{"charge": "−1", "starting_structures": "45", "it_is": "a fluoride ion", "its_anions": [{"atom": "F", "its_metals_(and_how_many_O_each_has)": "Ga at 1.88 Å (3 O), In at 2.39 Å (5 O)", "Bader_charge_e": -0.8}], "from_the_chosen_site_Å": 4.93, "film's_change": {"furthest_move": "Ga by 0.99 Å", "move_over_0.5_Å": "1 Ga, 1 Zn, 3 O and 3 In", "bonds_broken": "5 In–O, 2 Ga–O and 1 Zn–O", "bonds_made": "3 In–O, 1 Ga–O and 1 Zn–O"}, "atoms_within_3.5_Å_xyz": "F 0.00 0.00 0.00; Ga 0.55 -1.14 1.39; In -1.89 0.27 -1.44; Ga -2.35 -0.14 1.40; O -1.14 -1.45 2.04; O -2.37 1.43 0.28; O 2.09 -0.04 -1.93; O 1.47 -2.48 0.60; O 1.26 -0.11 2.67; O -2.71 -1.18 -0.15; O -0.46 1.78 -2.51; O -0.86 -1.02 -2.89; O 2.92 1.18 0.72; Zn 0.66 0.19 -3.16; Ga 2.92 1.33 -1.12; In 2.61 -1.87 -1.12; O -1.64 1.12 2.80", "its_own_atoms'_wavenumbers_cm⁻¹": [432, 233, 165], "formation_energy_eV": {"r²SCAN": -3.18, "HSE06": -3.29, "DD-PBE0": -3.75, "HISS": -4.05, "HSE06, relaxed": -3.34}, "of_which_the_images'_correction_in_r²SCAN_eV": 0.02, "to_add_for_a_free_energy_eV": {"against": "1 bar of F₂"}}], "notes": ["Adding this defect and undoing it lowered the cell by 0.48 eV in r²SCAN, so the search began again from the lower cell, in which the chosen O may have moved, and all values are counted from that.", "At charge −1, the film doesn't go back once the defect is undone, but in r²SCAN stays 0.05 eV over where it began."], "note_on_the_runs": "A run of rough relaxations has up to four, with the time of all and the steps of the longest.", "run_times": ["rough r²SCAN relaxations of a search, in our DFT code, 31 runs (168 to 169 atoms): 67 to 2,355 s each on 4 vCPUs (AMD EPYC, Intel Xeon).", "relaxations with a learned potential, and not DFT, 2 runs (169 atoms): 7 s each on one shared H100.", "r²SCAN relaxation and single point, in our DFT code, 5 runs (168 to 169 atoms): 161 to 545 s each on 8 vCPUs (AMD EPYC, Intel Xeon).", "single points in HSE06, DD-PBE0, HISS, with the search for lower states, in our DFT code, 2 runs (168 to 169 atoms): 43 to 51 s each on one H100.", "HSE06 relaxation and single point, in our DFT code, 2 runs (168 to 169 atoms): 23 s each on one H100.", "r²SCAN force constants by finite differences, in our DFT code, 2 runs (168 to 169 atoms): 671 to 872 s each on 8 vCPUs (Intel Xeon).", "the molecule F₂ in each method, with its modes, in our DFT code (2 atoms): 120 s on 8 vCPUs (AMD EPYC).", "single points in r²SCAN, HSE06, DD-PBE0, HISS, with the search for lower states, in our DFT code (168 atoms): 131 s on one H100.", "single points in HSE06, with the search for lower states, in our DFT code (168 atoms): 44 s on one H100."]}